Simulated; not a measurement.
{"formula": "NiRuIr4", "space_group": "Pmmm", "property": "band gap", "method": {"name": "HSE06, without phonons or spin–orbit coupling", "program": "dft", "known_error": "In our tests HSE06 closed several narrow gaps, of up to 0.3 eV, and an optical one of 0.75 eV. A zero can also be false where the real crystal has a lower symmetry."}, "caution": "The crystal's structure or ground state is in some doubt; see the notes after the results.", "structure": {"cell": {"a": 2.696, "b": 3.78, "c": 7.973}, "sites": [["Ni", "1a", 0, 0, 0], ["Ru", "1h", 0.5, 0.5, 0.5], ["Ir", "2q", 0, 0, 0.3305], ["Ir", "2t", 0.5, 0.5, 0.1614]], "relaxed_in": "r²SCAN", "starting_structure": "a calculated one from the Alexandria database"}, "values": {"band_gap_eV": 0.0}, "ground_state": {"method": "r²SCAN", "program": "dft", "energy_above_hull_meV_per_atom": 39, "band_gap_eV": 0.0, "band_gap_with_spin_orbit_eV": 0.0, "magnetic_order": "antiferromagnetic", "kind_of_order_is_decided_in_this_method": false}, "notes_on_the_results": {"notes": ["The remaining notes are on the crystal's structure and ground state.", "The magnetic order is undecided, since the lowest states are too close to rank with confidence. Only some starts reach its moments, and DFT often gives such a metal moments that the real one lacks, so this one's may not be real.", "The moments vanish in a run with spin–orbit coupling, so the magnetic order that is given may exist only without it."]}, "run_times": {"this_property": ["HSE06 single point with band energies (12 atoms, 96 k-points, bands at 11 k-points, spin-polarised): 1.9 min on 16 vCPUs (AMD EPYC)."]}}